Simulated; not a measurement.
{"formula": "TiSe", "space_group": "Pnma", "property": "surface energy and work function", "of": {"face": "(0 0 1)", "termination": "Se, with Ti at 0.68 Å beneath it as cut"}, "method": {"name": "r²SCAN on a slab", "program": "dft", "known_error": "In our r²SCAN tests on four faces of Fe and Ni, work functions were 0.25 to 1.0 eV too low, and Fe's mean surface energy matched measurement; other magnets' are untested."}, "notes": ["The slab was started in the crystal's magnetic order, and no other was tried at the face.", "The surface stress is rough: in our test on one face of a metal, it went from 0.8 to 1.9 N/m with the mesh and the thickness.", "The cut breaks 17.8 Ti–Se (2.54 to 2.79 Å) and 8.9 Ti–Ti (2.97 Å) bonds per nm², for the two new faces together.", "The slab is bare and stoichiometric. A learned potential (PET-OMat) chose its cut and starting positions, from which r²SCAN relaxed it. A reconstruction may have been missed, and no other thickness was tried.", "The remaining notes are on the crystal's structure and ground state.", "A real form can lie above another if it is made at high pressure or temperature. DFT can also misrank two forms, as r²SCAN puts rutile above anatase, and hcp Co above bcc."], "caution": "The crystal's structure or ground state is in some doubt; see the notes after the results.", "values": {"surface_energy_J_per_m2": 0.98, "work_function_eV": 4.06, "tensile_surface_stress_averaged_over_directions_N_per_m": -0.1, "outer_atoms_move_out_from_slab_middle_A": {"Se": 0.13}}, "structure": {"cell": {"a": 6.44, "b": 3.496, "c": 6.241}, "sites": [["Ti", "4c", 0.0058, 0.25, 0.192], ["Se", "4c", 0.2164, 0.25, 0.5834]], "relaxed_in": "r²SCAN", "starting_structure": "a measured one from the Crystallography Open Database", "slab": {"atoms": 16, "thickness_A": 12.5, "surface_cell": {"a": 3.5, "b": 6.44, "gamma": 90.0}}}, "ground_state": {"method": "r²SCAN", "program": "dft", "energy_above_hull_meV_per_atom": 13, "magnetic_order": "antiferromagnetic"}, "notes_on_the_results": {"notes": ["The remaining notes are on the crystal's structure and ground state.", "The crystal lies 13 meV per atom above another structure of this formula, one built by analogy with a form of TiS, in space group P-6m2.", "DFT often gives a metal weak moments that the real one lacks, so this one's may not be real."]}, "run_times": {"this_property": ["The learned potential PET-OMat, first guess at the structure, which DFT may not use (8 atoms): 7 s on 4 vCPUs (Intel Xeon).", "The learned potential PET-OMat, screening and relaxations of candidate slabs, 3 runs (at most 96 atoms): from 29 s (1 face) to 2.5 min (13 faces) on 16 vCPUs (AMD EPYC), summing to 3.9 min.", "r²SCAN relaxation in a fixed cell, with its SCF unconverged, 2 runs (spin-polarised, cell with vacuum): 3.0 min (16 atoms, 66 k-points) and 11 min (24 atoms, 55 k-points, 3 steps) on 16 vCPUs (AMD EPYC).", "r²SCAN relaxation in a fixed cell (24 atoms, 55 k-points, spin-polarised, cell with vacuum, 4 steps): 8.8 min on 32 vCPUs (AMD EPYC).", "r²SCAN relaxation in a fixed cell, 2 runs (16 atoms, 66 k-points, spin-polarised, cell with vacuum): 5.5 min (4 steps) and 25 min (9 steps) on 16 vCPUs (AMD EPYC).", "r²SCAN single point, 6 runs (spin-polarised): from 72 s (16 atoms, 144 k-points, cell with vacuum) to 5.0 min (24 atoms, 112 k-points, cell with vacuum) on 16 vCPUs, summing to 13 min.", "Together these used 21 vCPU-hours.", "These runs were for 3 cuts of its faces together."]}}